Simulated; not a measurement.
{"formula": "Na4HgPu3S8", "space_group": "R-3m", "property": "magnetic ground state among collinear orders", "method": {"name": "r²SCAN", "program": "dft", "known_error": "On compounds of Ce, Yb and the actinides in our tests, it told rightly whether a magnet has a net moment or is an antiferromagnet in 29 of 41, and gave moments to 30 of 43 that have no magnetic order."}, "notes": ["The moments are spins alone, and a site's is that within a sphere whose radius is about 0.4 of its atom's shortest bond.", "A label such as S2 counts that element's sites, in the structure's order.", "The values with spin–orbit coupling rest on a further run, with no atom moved and the spins started along c. All the others leave it out. A small change in an actinide's spin doesn't show that the coupling matters little.", "The polarisation is averaged over about 0.1 eV.", "A partly filled 5f shell has several states in r²SCAN, and a calculation can end in one that is up to 0.1 eV per atom above the lowest, with another gap and another ranking of the magnetic orders.", "The moments on plutonium are the spins alone, without the orbital moment, which opposes the spin and is usually as large or larger. The real moments on plutonium, and their order, may be quite different, or they may vanish. With five 5f electrons plutonium's real moment is about 1 μB at most, and with six it is zero, so a larger spin here doesn't mean a larger real moment.", "r²SCAN can give a metal moments that are too large, or that the real one lacks, and can choose the wrong order."], "caution": "Some of these results are doubtful; see the notes after them.", "structure": {"cell": {"a": 8.049, "c": 19.829}, "sites": [["Na", "3a", 0, 0, 0], ["Na", "9e", 0.5, 0, 0], ["Hg", "3b", 0, 0, 0.5], ["Pu", "9d", 0.5, 0, 0.5], ["S", "6c", 0, 0, 0.2442], ["S", "18h", 0.1646, 0.8354, 0.0901]], "relaxed_in": "r²SCAN", "starting_structure": "a calculated one from the Alexandria database"}, "values": {"magnetic_order": "ferromagnetic", "kind_of_order_is_decided_in_this_method": false, "net_moment_μB_per_formula_unit": 14.0, "magnetisation_T": 0.44, "site_moments_μB": {"Pu": 4.51, "S2": -0.06, "S1": -0.08}, "spin_polarisation_at_fermi_level_percent": 100, "whole_band_gap_of_the_insulating_spin_eV": 1.47, "with_spin_orbit": {"sizes_of_spin_moments_μB": {"Pu": 4.32}, "net_spin_moment_μB_per_formula_unit": 13.54}, "without_it_on_the_same_k_points": {"sizes_of_spin_moments_μB": {"Pu": 4.51}, "net_spin_moment_μB_per_formula_unit": 14.0}, "list_of_orders": [{"order": "parallel spins", "energy_meV_per_magnetic_atom": 0}, {"order": "spins opposed in none of the Pu–Pu pairs at 4.02 Å and all at 7.01 Å", "energy_meV_per_magnetic_atom": 0.4}, {"order": "spins opposed in 1/3 of the Pu–Pu pairs at 4.02 Å and 1/3 at 7.01 Å", "energy_meV_per_magnetic_atom": 23}, {"order": "spins opposed in 1/3 of the Pu–Pu pairs at 4.02 Å and 5/6 at 7.01 Å", "energy_meV_per_magnetic_atom": 23}]}, "ground_state": {"method": "r²SCAN", "program": "dft", "energy_above_hull_meV_per_atom": 29}, "notes_on_the_results": {"notes": ["By their coarse meshes of k-points, the list's energies can be several meV off.", "The crystal's relaxation began in space group C2/m with 16 atoms in the primitive cell, and ended within 0.03 Å of the higher symmetry of space group R-3m.", "The magnetic order is undecided, since the lowest states are too close to rank with confidence. One of them has opposed spins and no net moment, and the values are for another.", "This is the lowest state found from eight collinear starts. The list's distances and energies, per Pu, are from rougher runs with fewer k-points, on the structure relaxed from parallel spins. With the two compared states relaxed and with the full k-points, the best other state lies 0.4 meV per Pu higher. The list leaves out further states, from +33 up.", "The ground state's Fermi level lies less than 0.1 eV below a gap of about 0.3 eV, with 1 hole between them for every 16 atoms. It is a half-metal, with its gap in the minority spin. r²SCAN puts the filled 5f levels of plutonium too high and the empty ones too low, which can close a gap, and then makes its magnetic order and spin polarisation unreliable.", "Spin–orbit coupling takes the ground state's density of states at the Fermi level from 0.53 to 0.67 per eV per atom."]}}